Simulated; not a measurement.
{"material": "Ni(001) on ZrO₂(110) (polar orthorhombic hafnia structure)", "family": "metal films on oxides and halides", "design": {"metal": "Ni(001)", "substrate": "o-ZrO2(110)"}, "interface": "Ni(001) on ZrO₂(110) (polar orthorhombic hafnia structure)", "metal_structure": "fcc", "model": "A clean film on a clean face, at 0 K. It is strained to a common cell with at least six of its atoms to a layer, and never to a smaller one or a multiple of that, even where the two lattices match, so it usually meets the face at many different sites. The work of adhesion is the work to part them, or twice the metal's surface energy if that is less. The contact angle follows from it by the Young–Dupré equation.", "method": "r²SCAN+rVV10 with PAW at 450 eV, in the DFT code. The learned potential PET-MAD searched for the face's reconstruction and the film's placing, and DFT relaxed the lowest that it found, with the ceramic's lower half held and the film's outer layers rigid. There is no dipole correction. Each material's crystal and surface energy, and an insulator's band edges, were calculated once beforehand, and aren't among this design's timed runs.", "check_against_measurements": {"summary": "The work of adhesion was compared with published wetting, mostly read at second hand (Harding 1970, Ogino 1973, Li 1992, Gladkikh 2015, and others). Nearly all is of liquid drops, whose works were divided by 0.78, the median ratio of the liquids' measured tensions to the calculated surface energies. On 46 pairs, changes were 0.73 J/m² off, against 0.84 for predicting none, but changes of substrate alone were no better than predicting none, and Fe, Co and Ni on silica came out about 1 J/m² too low. So the least change is supported only for a change of metal. A single contact angle, fitted to all pairs, does better, at 0.60. Pairs that reacted in the laboratory were left out, though some are allowed here, such as Ti on MgO. The angle was not scored, and the height and the barrier are unchecked. Three pairs that were found later, on Y₂O₃ and BaTiO₃, were missed by 0.4 to 0.6 J/m², and leave those figures nearly as they are. Only 16 of the listed crystals were compared, so the rest are unchecked, as are films of Sb, Bi and compounds.", "properties": {"work of adhesion": {"bar": "missed, with an error in a change of 0.73 J/m² where at most 0.45 was allowed, and 73% of signs right where 80% were needed", "least_change_taken_as_resolved": "0.8 J/m²"}}, "failed": {"a work of adhesion's change between two substrates": "an error in a change of 0.68 J/m², against a bar of 0.45 and 0.60 for predicting no change"}}, "warnings": ["The pair was screened for reactions by a potential with no spin, which can miss this metal's."], "work_of_adhesion_J_per_m2": 2.07, "work_to_part_J_per_m2": 2.07, "work_to_part_before_sides_relax_J_per_m2": 2.46, "work_to_part_by_PET_MAD_J_per_m2": 1.68, "given_back_as_sides_relax_J_per_m2": {"film": 0.13, "ceramic": 0.26}, "contact_angle_degrees": 107, "metal_surface_energy_J_per_m2": 2.91, "ceramic_surface_energy_mean_of_both_faces_J_per_m2": 1.87, "first_layer_above_highest_ceramic_atom_angstrom": 1.98, "first_layer_to_nearest_ceramic_atom": {"Ni–O": {"least_angstrom": 1.88, "mean_angstrom": 2.51, "film_atoms": 6, "film_atoms_near_the_least": 3, "near_means_within_angstrom": 0.35}, "Ni–Zr": {"least_angstrom": 2.72, "mean_angstrom": 2.92, "film_atoms": 6, "film_atoms_near_the_least": 5, "near_means_within_angstrom": 0.35}}, "in_the_top_angstrom_of_a_cell_of_the_bare_face": "4 O and 2 Zr", "area_angstrom2": 37.2, "film_principal_strains": [0.0372, -0.0062], "angle_as_laid_between_film_shortest_in_plane_bond_and_face_shortest_repeat_degrees": 0.0, "k_mesh": [5, 4, 1], "electron_barrier_with_HSE06_edges_eV": 2.49, "ceramic_HSE06_gap_on_its_mesh_eV": 5.52, "barrier_range_over_the_middle_atoms_eV": 0.33, "barrier_definition": "The bulk's HSE06 conduction edge, lined up on the electrostatic potential at the slab's middle atoms, less the slab's r²SCAN+rVV10 Fermi level. The range is the span of those atoms' line-ups. That span is between single sites of a thin, relaxed slab, and isn't the mean's error. In 173 test designs the innermost atoms alone moved the mean by at most about 0.25 eV.", "bulk_HSE06_and_r2SCAN_edges_seconds_on_16_CPUs": 137, "crystals": ["ZrO₂ is indexed in Pca21, with a = 5.271 Å, b = 5.061 Å, c = 5.084 Å, as DFT relaxed it. It started from the Materials Project's entry mp-556605, which PET-MAD relaxed first."], "structure_relaxed_by_PET_MAD": {"cell_angstrom": [[0.0, 5.084, 0.0], [-7.308, 0.0, 0.0], [0.0, 0.0, 27.516]], "elements": ["O", "O", "O", "Zr", "Zr", "O", "O", "Zr", "Zr", "O", "O", "O", "O", "O", "O", "Zr", "Zr", "O", "O", "Zr", "Zr", "O", "O", "O", "O", "O", "O", "Zr", "Zr", "O", "O", "Zr", "Zr", "O", "O", "O", "Ni", "Ni", "Ni", "Ni", "Ni", "Ni", "Ni", "Ni", "Ni", "Ni", "Ni", "Ni", "Ni", "Ni", "Ni", "Ni", "Ni", "Ni", "Ni", "Ni", "Ni", "Ni", "Ni", "Ni"], "positions_angstrom": [[-2.486, 1.207, 5.5], [-6.895, 3.432, 5.522], [-2.376, 3.839, 5.686], [-4.077, 0.016, 5.941], [-0.707, 5.009, 5.969], [-5.995, 0.846, 6.035], [-4.48, 3.279, 6.818], [-2.503, 2.534, 7.251], [-6.332, 2.565, 7.267], [-0.806, 1.271, 7.598], [-3.681, 0.742, 7.717], [-0.748, 3.832, 7.718], [-5.965, 1.264, 9.092], [-3.103, 3.255, 9.13], [-5.863, 3.813, 9.201], [-0.378, 0.022, 9.422], [-4.197, 5.067, 9.591], [-2.206, 0.711, 10.001], [-0.69, 3.25, 10.473], [-6.03, 2.539, 10.899], [-2.515, 2.549, 11.044], [-4.357, 1.263, 11.273], [-7.104, 0.706, 11.34], [-4.247, 3.803, 11.367], [-2.172, 1.277, 12.765], [-6.577, 3.245, 12.782], [-2.072, 3.815, 12.85], [-3.877, -0.004, 13.096], [-0.378, 5.052, 13.17], [-5.706, 0.677, 13.69], [-4.2, 3.285, 14.223], [-2.229, 2.51, 14.553], [-6.066, 2.481, 14.654], [-0.553, 1.231, 14.834], [-3.257, 0.743, 14.979], [-0.461, 3.721, 14.955], [-10.483, 6.028, 16.811], [-7.922, 6.159, 16.764], [-12.846, 6.138, 17.034], [-10.411, 8.596, 16.992], [-7.94, 8.75, 16.819], [-12.813, 8.64, 17.07], [-11.592, 7.352, 18.626], [-9.171, 7.356, 18.54], [-6.787, 7.394, 18.6], [-11.599, 4.852, 18.632], [-9.175, 4.858, 18.549], [-6.781, 4.864, 18.598], [-10.403, 6.114, 20.283], [-7.967, 6.114, 20.283], [-12.839, 6.114, 20.283], [-10.403, 8.656, 20.283], [-7.967, 8.656, 20.283], [-12.839, 8.656, 20.283], [-11.621, 7.385, 22.016], [-9.185, 7.385, 22.016], [-6.749, 7.385, 22.016], [-11.621, 4.843, 22.016], [-9.185, 4.843, 22.016], [-6.749, 4.843, 22.016]]}, "structure_relaxed_by_DFT": {"cell_angstrom": [[0.0, 5.084, 0.0], [-7.308, 0.0, 0.0], [0.0, 0.0, 27.516]], "elements": ["O", "O", "O", "Zr", "Zr", "O", "O", "Zr", "Zr", "O", "O", "O", "O", "O", "O", "Zr", "Zr", "O", "O", "Zr", "Zr", "O", "O", "O", "O", "O", "O", "Zr", "Zr", "O", "O", "Zr", "Zr", "O", "O", "O", "Ni", "Ni", "Ni", "Ni", "Ni", "Ni", "Ni", "Ni", "Ni", "Ni", "Ni", "Ni", "Ni", "Ni", "Ni", "Ni", "Ni", "Ni", "Ni", "Ni", "Ni", "Ni", "Ni", "Ni"], "positions_angstrom": [[-2.486, 1.207, 5.5], [-6.895, 3.432, 5.522], [-2.376, 3.839, 5.686], [-4.077, 0.016, 5.941], [-0.707, 5.009, 5.969], [-5.995, 0.846, 6.035], [-4.48, 3.279, 6.818], [-2.503, 2.534, 7.251], [-6.332, 2.565, 7.267], [-0.806, 1.271, 7.598], [-3.681, 0.742, 7.717], [-0.748, 3.832, 7.718], [-5.965, 1.264, 9.092], [-3.103, 3.255, 9.13], [-5.863, 3.813, 9.201], [-0.378, 0.022, 9.422], [-4.197, 5.067, 9.591], [-2.206, 0.711, 10.001], [-0.691, 3.247, 10.458], [-6.033, 2.54, 10.9], [-2.519, 2.556, 11.045], [-4.36, 1.268, 11.266], [-7.101, 0.706, 11.333], [-4.25, 3.808, 11.362], [-2.169, 1.279, 12.742], [-6.575, 3.252, 12.774], [-2.071, 3.816, 12.828], [-3.881, 0.0, 13.103], [-0.379, 5.054, 13.17], [-5.709, 0.682, 13.702], [-4.199, 3.285, 14.213], [-2.232, 2.509, 14.52], [-6.079, 2.492, 14.647], [-0.56, 1.238, 14.812], [-3.248, 0.742, 14.954], [-0.477, 3.727, 14.946], [-10.45, 6.043, 16.822], [-7.902, 6.144, 16.776], [-12.825, 6.124, 17.064], [-10.419, 8.6, 17.026], [-7.952, 8.72, 16.848], [-12.814, 8.62, 17.095], [-11.586, 7.34, 18.654], [-9.167, 7.358, 18.569], [-6.777, 7.38, 18.622], [-11.592, 4.845, 18.654], [-9.166, 4.859, 18.576], [-6.775, 4.856, 18.621], [-10.395, 6.107, 20.339], [-7.959, 6.107, 20.339], [-12.831, 6.107, 20.339], [-10.395, 8.649, 20.339], [-7.959, 8.649, 20.339], [-12.831, 8.649, 20.339], [-11.613, 7.378, 22.073], [-9.177, 7.378, 22.073], [-6.741, 7.378, 22.073], [-11.613, 4.836, 22.073], [-9.177, 4.836, 22.073], [-6.741, 4.836, 22.073]]}, "run_times": ["search of a film's placings with PET-MAD (60 atoms): 61 s on 16 vCPUs (AMD EPYC).", "r²SCAN+rVV10 relaxation of a slab, 5 runs (24 to 60 atoms): 63 to 464 s each on 16 vCPUs (AMD EPYC, Intel Xeon).", "r²SCAN+rVV10 levels of a slab (60 atoms): 117 s on 16 vCPUs (Intel Xeon)."]}